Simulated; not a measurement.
{"formula": "Na2IrAgH6", "space_group": "P-3m1", "property": "relaxed structure and formation energy", "method": {"name": "r²SCAN", "program": "dft", "known_error": "On compounds other than oxides and halides in our tests, it missed measured formation enthalpies by 0.06 eV per atom and volumes by 1.6% on average. Its competing phases and elements may have used any of our builds. Put on one zero, their energies agreed within 0.13 meV per atom in nine of ten, but about one magnetic run in fifty ended in another state."}, "notes": ["A learned potential took the relaxation's first steps, and DFT finished it. No distortion of lower symmetry was looked for, except any that an order of spins or orbitals brings, so the crystal may be unstable against one.", "The values with spin–orbit coupling rest on a further run, with no atom moved. All the others leave it out.", "The hull is built from a list of measured and predicted phases of these elements, in the same method. Most of those were relaxed by a learned potential and then loosely by DFT, which in a few left the potential's cell as it was.", "In our tests the cohesive energies of 22 transition metals missed by 0.4 eV per atom on average, and a compound carries its elements' errors in proportion.", "The formation energy leaves out zero-point energy, which matters with so much hydrogen.", "The formation energy is relative to bcc Na, fcc Ir, fcc Ag and H₂ molecules.", "Our list of phases has no other structure of this formula, so none was compared.", "The gap in r²SCAN is typically 20 to 30% too narrow, by our tests.", "With spin–orbit coupling a gap in r²SCAN is usually too narrow, so it needn't be nearer the real one than the gap without."], "values": {"formation_energy_eV_per_atom": -0.302, "energy_above_hull_meV_per_atom": 47, "cohesive_energy_eV_per_atom": 2.92, "band_gap_eV": 2.55, "gap_is_direct": false, "least_direct_gap_eV": 2.79, "density_g_per_cm3": 4.67, "volume_Å3_per_atom": 12.52, "magnetic_order": "none", "formation_energy_with_spin_orbit_eV_per_atom": -0.299, "band_gap_with_spin_orbit_eV": 2.38, "least_direct_gap_with_spin_orbit_eV": 2.79, "dimensions_of_bonding": 3, "is_polar": false, "nearest_neighbours_Å": {"Ir–H": 1.67, "Ag–H": 2.23, "Na–H": 2.4}, "neighbours": {"Na": "9 H (3 at 2.40 and 6 at 2.59 Å)", "Ir": "6 H at 1.67 Å and 2 Ag at 2.69 Å (Ag–Ir–Ag 180°) [IrH₆ octahedron]", "Ag": "6 H at 2.23 Å and 2 Ir at 2.69 Å (Ir–Ag–Ir 180°)", "H": "1 Ir at 1.67 Å, 1 Ag at 2.23 Å and 3 Na (1 at 2.40 and 2 at 2.59 Å)"}, "shortest_distances_of_other_pairs_Å": {"Na–Ir": 3.11, "Na–Na": 3.43, "Na–Ag": 3.52}, "lowest_mixture_of_other_formulas": [{"formula": "Na2IrH7", "space_group": "Cmcm", "share_of_atoms": 0.667, "formation_energy_eV_per_atom": -0.366, "structure_is_from": "our own calculations"}, {"formula": "Na3IrH6", "space_group": "Pnma", "share_of_atoms": 0.222, "formation_energy_eV_per_atom": -0.468, "structure_is_from": "the Materials Project"}, {"formula": "Ag", "share_of_atoms": 0.1}, {"formula": "Ir", "share_of_atoms": 0.011}], "energy_above_that_mixture_meV_per_atom": 47}, "structure": {"cell": {"a": 5.18, "c": 5.387}, "sites": [["Na", "2d", "1/3", "2/3", 0.155], ["Ir", "1a", 0, 0, 0], ["Ag", "1b", 0, 0, 0.5], ["H", "6i", 0.154, 0.846, 0.8245]], "relaxed_in": "r²SCAN", "before_relaxation": {"source": "a calculated one from the Alexandria database", "space_group": "P-3m1", "cell": {"a": 5.163, "c": 5.4}, "sites": [["Na", "2d", "1/3", "2/3", 0.1622], ["Ir", "1a", 0, 0, 0], ["Ag", "1b", 0, 0, 0.5], ["H", "6i", 0.1563, 0.8437, 0.8241]]}}, "notes_on_the_results": {"notes": ["Through its 9 H, Na shares faces with 3 Na and 3 Ir, edges with 3 Ag, and corners with 6 Na and 3 Ag. Through its 6 H, Ir shares faces with 6 Na and 2 Ag. Through its 6 H, Ag shares faces with 2 Ir, edges with 6 Na, and corners with 6 Na.", "No moments survive from a start with parallel spins.", "The band gap is indirect, from A to L. The least direct gap lies at L."]}, "run_times": {"relaxation_and_ground_state": ["The learned potential PET-MAD, first guess at the structure, which DFT may not use (10 atoms): 14 s on 4 vCPUs (Intel Xeon).", "r²SCAN single point, 3 runs (10 atoms): from 3 s (4×4×4 k-mesh) to 8 s (5×5×5 k-mesh, spin-polarised) on 4 vCPUs, summing to 16 s.", "r²SCAN relaxation (10 atoms, 5×5×5 k-mesh, 7 steps): 11 s on 4 vCPUs (Intel Xeon).", "r²SCAN single point with band energies, 2 runs (10 atoms, 5×5×5 k-mesh): 4 s (bands at 27 k-points) and 5 s (bands at 76 k-points) on 4 vCPUs (AMD EPYC).", "r²SCAN+SOC single point with band energies (10 atoms, 4×4×4 k-mesh, bands at 10 k-points): 5 s on 4 vCPUs (AMD EPYC).", "r²SCAN+SOC single point with band energies (10 atoms, 4×4×4 k-mesh, with a search for the band edges over many further k-points): 14 s on 16 vCPUs (Intel Xeon).", "Together these used 7.4 vCPU-minutes."]}}